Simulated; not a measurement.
{"formula": "Pb2BiSbO8", "space_group": "Cmmm", "property": "effective masses", "method": {"name": "r²SCAN without spin–orbit coupling or phonons, as the bare bands' conductivity masses, averaged over each edge's carriers at 300 K", "program": "The DFT code and BoltzTraP2 26.3.1"}, "notes": ["A carrier's mass is the harmonic mean over directions.", "The distance to the next band is the least at one k-point, among the states within 0.1 eV of the edge.", "Spin–orbit coupling on its heavy atoms can change the masses markedly.", "Coordinates of k are in the reciprocal axes of the conventional cell."], "caution": "Some of these results are doubtful; see the notes after them.", "values": {"electron_mass_mₑ": 0.64, "electron_masses_by_direction_mₑ": {"along b": 0.35, "along a": 1.0, "along c": 1.2}, "electron_density_of_states_mass_mₑ": 1.2, "effective_density_of_conduction_states_at_300_K_per_cm3": 3.3e+19, "conduction_bottom_at": "near k = (0, 0.54, 0.03)", "distance_to_the_next_conduction_band_eV": 1.17, "hole_mass_mₑ": 0.57, "hole_masses_by_direction_mₑ": {"along b": 0.26, "along c": 0.76, "along a": 9.4}, "hole_density_of_states_mass_mₑ": 2.1, "effective_density_of_valence_states_at_300_K_per_cm3": 7.6e+19, "valence_top_at": "zone-boundary point k = (0.5, 0.5, 0.5)", "distance_to_the_next_valence_band_eV": 1.64}, "structure": {"cell": {"a": 6.985, "b": 7.07, "c": 6.834}, "sites": [["Pb", "4k", 0, 0, 0.2565], ["Bi", "2b", 0.5, 0, 0], ["Sb", "2c", 0.5, 0, 0.5], ["O", "4i", 0, 0.1833, 0], ["O", "4j", 0, 0.2093, 0.5], ["O", "8o", 0.3118, 0, 0.2822]], "relaxed_in": "r²SCAN", "starting_structure": "a calculated one from the Alexandria database"}, "ground_state": {"method": "r²SCAN", "program": "dft", "energy_above_hull_meV_per_atom": 56, "magnetic_order": "none"}, "notes_on_the_results": {"notes": ["The gap of these bands, 0.44 eV, is well under HSE06's with spin–orbit coupling, 0.90, so a light band's mass is probably too light.", "The remaining notes are on the crystal's structure and ground state.", "In r²SCAN, a gap as narrow as this crystal's is often half the real one, or less."], "on_the_method": {"known_error": "These bands' gap is far from HSE06's, which our tests don't cover, and a light band's mass can then be off by a factor of two or more."}}, "run_times": {"this_property": ["r²SCAN single point with band energies, 2 runs (12 atoms, 150 k-points): 14 s (bands at 1 k-point) and 26 s (bands at 62 k-points) on 4 vCPUs (Intel Xeon).", "r²SCAN single point with band energies, 5 runs (12 atoms, 150 k-points): from 13 s (bands at 278 k-points) to 30 s (bands at 320 k-points) on 16 vCPUs (Intel Xeon), summing to 94 s.", "BoltzTraP2, band interpolation and Boltzmann transport (12 atoms, 2 bands, 809 irreducible k-points): 36 s on 4 vCPUs (AMD EPYC).", "Together these used 30 vCPU-minutes."]}}